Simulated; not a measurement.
{"formula": "Sr5(PO4)3Cl", "space_group": "P6_3/m", "property": "elastic stiffness", "method": {"name": "r²SCAN, from the stresses under strains of about 1% with the atoms relaxed, at 0 K", "program": "dft", "known_error": "In our tests of r²SCAN on semiconductors and insulators without moments, the bulk modulus was typically 6% from the measured one (167 crystals), and the shear modulus 4%, mostly too high (57)."}, "notes": ["The constants are the independent ones, in Voigt's notation, with x along a and y in the plane of a and b.", "The first three moduli are a polycrystal's, as Hill's means of Reuss's and Voigt's bounds, and they give the sound speeds and the Debye temperature. The hydrostatic bulk modulus is a single crystal's, in the limit of zero pressure. The minimum conductivity is Cahill's estimate of what vibrations alone would carry in the same solid fully disordered, at high temperature, and isn't the crystal's.", "An elastically stable crystal can still have unstable vibrations.", "The remaining notes are on the crystal's structure and ground state.", "The gap in r²SCAN is typically 20 to 30% too narrow, by our tests."], "structure": {"cell": {"a": 9.898, "c": 7.191}, "sites": [["Sr", "4f", "1/3", "2/3", 0.0012], ["Sr", "6h", 0.008, 0.2572, 0.25], ["P", "6h", 0.4073, 0.3721, 0.25], ["O", "6h", 0.1435, 0.6622, 0.25], ["O", "6h", 0.533, 0.1209, 0.25], ["O", "12i", 0.0894, 0.3561, 0.5763], ["Cl", "2b", 0, 0, 0]], "relaxed_in": "r²SCAN", "starting_structure": "a measured one from the Crystallography Open Database"}, "values": {"bulk_modulus_GPa": 75.9, "shear_modulus_GPa": 42.1, "young_modulus_GPa": 107, "poisson_ratio": 0.27, "elastically_stable": true, "elastic_constants_GPa": {"C11": 121, "C12": 37.0, "C13": 54.4, "C33": 164, "C44": 41.6}, "density_g_per_cm3": 4.13, "hydrostatic_bulk_modulus_GPa": 74.4, "bulk_modulus_bounds_GPa": [74.4, 77.4], "shear_modulus_bounds_GPa": [41.9, 42.3], "universal_anisotropy_index": 0.08, "bulk_over_shear_modulus": 1.8, "young_moduli_along_x_y_z_GPa": [99.0, 99.0, 126], "linear_compressibilities_along_x_y_z_per_TPa": [5.5, 5.5, 2.46], "longitudinal_sound_speed_km_per_s": 5.65, "transverse_sound_speed_km_per_s": 3.19, "mean_sound_speed_km_per_s": 3.55, "debye_temperature_K": 433, "minimum_lattice_thermal_conductivity_W_per_m_K": 1.1}, "ground_state": {"method": "r²SCAN", "program": "dft", "energy_above_hull_meV_per_atom": 0, "magnetic_order": "none"}, "run_times": {"this_property": ["r²SCAN relaxation in a fixed cell for the elastic constants, 5 runs (42 atoms, 36 k-points): from 18 s (3 steps) to 44 s (5 steps) on 16 vCPUs (AMD EPYC), summing to 2.4 min."]}}